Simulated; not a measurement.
{"formula": "Pd2RhTe6", "space_group": "P-31m", "property": "electric field gradients and quadrupole couplings", "method": {"name": "r²SCAN+rVV10", "program": "our DFT code", "known_error": "In our tests on 74 crystals, 83 quadrupole couplings of various elements lay typically 10% from the measured ones, and within 25% four times in five, though small ones can be far off."}, "notes": ["The gradients are for atoms at rest. Vzz is the tensor's principal value of largest size. A coupling is the size of eQVzz/h, for the isotope's tabulated quadrupole moment Q (Stone, IAEA, INDC(NDS)-0833, 2021).", "Spin–orbit coupling is left out, which can move the gradients at and beside Te. In our tests it moved some heavy elements' by next to nothing, and Bi's in Bi₂Se₃ by over half.", "The gradient at Pd is what is left of large parts that cancel. In our repeats of gradients over 0.3 × 10²¹ V/m² that passed our other checks, our DFT code's and VASP's sizes differed by over a quarter at 3 of 36 sites of Pd and 12 of 55 of Pt."], "caution": "Some of these results are doubtful; see the notes after them.", "structure": {"cell": {"a": 6.968, "c": 5.204}, "sites": [["Pd", "2c", "1/3", "2/3", 0], ["Rh", "1a", 0, 0, 0], ["Te", "6k", 0.3266, 0, 0.2599]], "relaxed_in": "r²SCAN+rVV10", "starting_structure": "a guess, made by putting other elements into another crystal's structure, and relaxing or resizing it with learned potentials"}, "values": {"sites": {"Pd": {"Vzz_1e21_V_per_m2": 2.08, "asymmetry": 0.0, "Vzz_axis": "along c", "isotope": "105Pd", "quadrupole_coupling_size_MHz": 33.2, "highest_NQR_line_MHz": 9.97}, "Rh": {"Vzz_1e21_V_per_m2": 2.32, "asymmetry": 0.0}, "Te": {"Vzz_1e21_V_per_m2": -13.1, "asymmetry": 0.97}}}, "ground_state": {"method": "r²SCAN+rVV10", "program": "our DFT code", "energy_above_hull_meV_per_atom": 0, "magnetic_order": "none"}, "notes_on_the_results": {"notes": ["By Löwdin's projections, Pd's d orbitals hold 9.18 electrons, and dxy + dx²−y² − (dxz + dyz)/2 − dz² is −0.03, with z along the axis of Vzz. These counts move charge from anions to cations, so they compare only between sites with like neighbours, and to about 0.03 electron. A positive imbalance makes Vzz more positive, but uneven p orbitals, which aren't counted, often outweigh it.", "At Rh and Te, a coarser mesh of k-points may change the gradient by up to a quarter, or by 0.04 × 10²¹ V/m² where it is small.", "Where the asymmetry is near 1, Vzz's sign and axis say little."]}, "run_times": {"this_property": ["Our DFT code, r²SCAN+rVV10 single point with electric field gradients, 2 runs (9 atoms): 14 s (972 k-points) and 27 s (2,304 k-points) on 16 vCPUs (AMD EPYC).", "Our DFT code, r²SCAN+rVV10 single point (9 atoms, 490 k-points): 33 s on 4 vCPUs (AMD EPYC).", "Together these used 13 vCPU-minutes."]}}